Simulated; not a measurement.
{"formula": "CeCu2Se3", "space_group": "P2_1/m", "property": "Bader charges", "method": {"name": "r²SCAN+rVV10, with Bader's analysis of the density", "program": "our DFT code", "known_error": "In our tests on over 100 crystals, our DFT code's and VASP's mean charges of an element differed by 0.01 e in the median, and by about 0.3 e at most, in perchlorates, where our DFT code's match a calculation with all the electrons."}, "notes": ["Sites are numbered by element in the order of the structure's list, and are given only where an element's atoms differ by 0.05 e or more.", "A Bader charge is not an oxidation state: in a salt it's usually smaller, and in an alloy it also counts how the atoms share the space.", "Our own script averages the atoms' charges, and gives any maximum of the density on a bond between two like atoms of a non-metal or metalloid to those atoms.", "The remaining notes are on the crystal's structure and ground state.", "r²SCAN leaves the 4f electron of trivalent Ce at the Fermi level, which can make an insulator a metal. A partly filled 4f shell has several states in r²SCAN, and a calculation can end in one that is up to 0.1 eV per atom above the lowest.", "r²SCAN+rVV10 puts Cu's and Ag's filled d levels too high, so such a compound's gap is typically 0.6 to 1.1 eV too narrow, and can close."], "values": {"mean_charges_e": {"Ce": 1.75, "Cu": 0.38, "Se": -0.84}, "charges_of_unlike_sites_e": {"Se1": -0.77, "Se2": -0.95, "Se3": -0.79}, "mean_basin_volumes_Å3": {"Ce": 19.1, "Cu": 14.5, "Se": 28.6}}, "structure": {"cell": {"a": 6.819, "b": 4.045, "c": 9.878, "beta": 100.51}, "sites": [["Ce", "2e", 0.1688, 0.25, 0.1836], ["Cu", "2e", 0.2093, 0.25, 0.8493], ["Cu", "2e", 0.5859, 0.25, 0.582], ["Se", "2e", 0.5546, 0.25, 0.3319], ["Se", "2e", 0.7507, 0.25, 0.0176], ["Se", "2e", 0.9538, 0.25, 0.6508]], "relaxed_in": "r²SCAN+rVV10", "starting_structure": "a calculated one from the Alexandria database"}, "ground_state": {"method": "r²SCAN+rVV10", "program": "our DFT code", "energy_above_hull_meV_per_atom": 109, "magnetic_order": "none"}, "run_times": {"this_property": ["Our DFT code, r²SCAN+rVV10 single point with Bader charges (12 atoms, 336 k-points): 60 s on 16 vCPUs (Intel Xeon)."]}}